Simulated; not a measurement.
{"formula": "Re3B", "space_group": "Cmcm", "property": "the elastic constants, and the bulk, shear and Young's moduli, in a hybrid", "method": {"name": "small strains in a hybrid, starting from the crystal as relaxed in B3LYP", "program": "dft", "run_in": "B3LYP", "as_run": ["There are no elastic constants in B3LYP. A strained cell's energy doesn't fit a stress that is linear in the strain, as happens near an instability. That was in r²SCAN at B3LYP's lattice, where the cells are first relaxed, so none was run in B3LYP."], "in_general": "The crystal is strained slightly along each independent direction, in the hybrid that relaxed it and its own magnetic order. Each cell's atoms are relaxed on a coarse k-mesh, and r²SCAN's change of stress on a fine one corrects for that, except in a magnetic or correlated insulator, or where a strain nearly closes r²SCAN's gap. The moduli are Hill's means at 0 K. The DFT code relaxes the crystal and each strained cell's atoms, and gives the stresses. Our own scripts combine them and fit the constants.", "caveats": ["This is the usual orthorhombic Re₃B. A monoclinic form has been made under high pressure, of which we have no coordinates."]}, "structure": {"cell": {"a": 2.908, "b": 9.384, "c": 7.399}, "sites": [["Re", "4c", 0, 0.0782, 0.25], ["Re", "8f", 0, 0.3687, 0.0674], ["B", "4c", 0, 0.7573, 0.25]], "relaxed_in": "B3LYP", "starting_structure": "a measured one from the Crystallography Open Database"}, "values": {"bulk_modulus_in_GPa": null, "shear_modulus_in_GPa": null, "Young's_modulus_in_GPa": null}, "notes_on_the_results": {"notes": ["There are no elastic constants in B3LYP. A strained cell's energy doesn't fit a stress that is linear in the strain, as happens near an instability. That was in r²SCAN at B3LYP's lattice, where the cells are first relaxed, so none was run in B3LYP."]}, "run_times": {"this_calculation": ["r²SCAN relaxation in a fixed cell for the elastic constants, 7 runs (8 atoms, 4,761 k-points): from 79 s to 7.6 min (both of those: 6 steps) on 16 vCPUs, summing to 20 min."]}}